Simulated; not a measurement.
{"formula": "Mn4Pd5In", "space_group": "Pmmm", "property": "Bader charges", "method": {"name": "r²SCAN, with Bader's analysis of the density", "program": "our DFT code", "known_error": "In our tests on over 100 crystals, our DFT code's and VASP's mean charges of an element differed by 0.01 e in the median, and by about 0.3 e at most, in perchlorates, where our DFT code's match a calculation with all the electrons."}, "notes": ["Sites are numbered by element in the order of the structure's list, and are given only where an element's atoms differ by 0.05 e or more.", "A Bader charge is not an oxidation state: in a salt it's usually smaller, and in an alloy it also counts how the atoms share the space.", "Our own script averages the atoms' charges, and gives any maximum of the density on a bond between two like atoms of a non-metal or metalloid to those atoms.", "Electrons between the atoms, as in an electride, count as an atom's unless the density has a maximum there.", "The remaining notes are on the crystal's structure and ground state.", "r²SCAN can give a metal moments that are too large, or that the real one lacks, and can choose the wrong order.", "r²SCAN's large moments on Mn made several metals' volumes over 5% too large in our tests."], "values": {"mean_charges_e": {"Mn": 0.79, "Pd": -0.74, "In": 0.55}, "charges_of_unlike_sites_e": {"Pd1": -0.78, "Pd2": -0.77, "Pd3": -0.7}, "mean_basin_volumes_Å3": {"Mn": 11.6, "Pd": 18.1, "In": 15.9}}, "structure": {"cell": {"a": 2.904, "b": 3.605, "c": 14.612}, "sites": [["Mn", "2q", 0, 0, 0.0975], ["Mn", "2q", 0, 0, 0.2914], ["Pd", "1f", 0.5, 0.5, 0], ["Pd", "2t", 0.5, 0.5, 0.1943], ["Pd", "2t", 0.5, 0.5, 0.3899], ["In", "1c", 0, 0, 0.5]], "relaxed_in": "r²SCAN", "starting_structure": "a calculated one from the Alexandria database"}, "ground_state": {"method": "r²SCAN", "program": "our DFT code", "energy_above_hull_meV_per_atom": 16, "magnetic_order": "antiferromagnetic"}, "notes_on_the_results": {"notes": ["The remaining notes are on the crystal's structure and ground state.", "The crystal's relaxation began in space group P4/mmm with 10 atoms in the primitive cell, and didn't keep that symmetry."]}, "run_times": {"this_property": ["Our DFT code, r²SCAN single point with Bader charges (20 atoms, 280 k-points, spin-polarised): 50 s on 16 vCPUs (AMD EPYC)."]}}